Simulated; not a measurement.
{"material": "amorphous SiO₂/largely crystalline HfO₂ with an oxide layer of 75% Tc and 25% Ba", "family": "dipole layers between amorphous silica and largely crystalline hafnia", "design": {"dopant": "Tc", "codopant": "Ba", "share": 25}, "added_cations_1e14_per_cm2": {"Ba": 1.81, "Tc": 5.44}, "method": "Learned potentials made this structure. NEP89 quenched the two films, and PET-MAD relaxed them, and then, with every mass set to 25 u, melted the middle of the stack at 5000 K, held it at 3200 K for 4.5 ps, cooled it to 1400 K in 9 ps and then to 100 K, and relaxed it. r²SCAN at 500 eV (PAW, Γ point, dipole correction) then relaxed it for up to 12 steps, towards 0.12 eV/Å. Atoms tagged 0 stayed where the potentials put them, and those tagged 2 moved as one body. The undoped stacks' and crystalline oxides' values were calculated beforehand in the DFT code, with the same PAW files. A threshold shift is the vacuum step of a blank, which is the same stack with a layer of HfO₂, less this stack's. In trials with Tc alone, no chain of bonds joined the silica to the hafnia in 8 of 11 cells. The shift of such a cell is that of two separate faces with the oxide between them, and not of a bonded gate stack.", "check_against_measurements": "This method missed its check: for six elements, differences between mean shifts were 0.32 V off, where 0.25 was allowed and predicting no change gives 0.44. That supports a large change's direction, and not its size. The other quantities are unchecked. No measured shift was compared for Ba. No measured shift was compared for Tc.", "limits": "There is no silicon channel, gate metal or fixed charge, and the layer was put at the interface by hand. The potentials have no explicit long-range electrostatics. PET-MAD's energies favour large dipoles more than r²SCAN's do, so it probably exaggerates differences between layers. The slab's free faces can set its gap. The melt's height is fixed by an assumed volume for each oxide, which the added thickness mostly repeats.", "note": "This is one small glass. Its step scatters from glass to glass by 0.6 to 1.2 V, depending on the layer, so only the mean of many is a prediction. A state's shares are as the DFT code divides it among the atoms, and another division would give other shares.", "zero_of_the_shifts": "The blank only adds HfO₂ to HfO₂, which should shift nothing, yet its vacuum step lies 0.26 ± 0.05 V from that of the stack with no layer, for an unknown cause. So the zero of these shifts is unsure by about that much, and those from the blank were mostly more negative than the measured ones.", "left_out_of_the_mean_because": "the gap was under 0.2 eV", "r2SCAN": {"vacuum_step_hafnia_less_silica_eV": -1.416, "slab_gap_eV": 0.064, "highest_filled_state_shares": {"O": 0.89, "Si": 0.03, "Hf": 0.0, "Tc": 0.05, "Ba": 0.03}, "lowest_empty_state_shares": {"O": 0.52, "Si": 0.0, "Hf": 0.0, "Tc": 0.47, "Ba": 0.0}, "threshold_shift_V": -0.587, "largest_force_left_eV_per_angstrom": 0.108, "dopants": {"Ba": {"effective_coordination_number": 4.2, "oxygen_bond_angstrom": 2.66, "share_of_its_oxygens_on_Si": 0.55, "share_of_its_oxygens_on_Hf": 0.0}, "Tc": {"effective_coordination_number": 3.98, "oxygen_bond_angstrom": 1.723, "share_of_its_oxygens_on_Si": 0.09, "share_of_its_oxygens_on_Hf": 0.22}}, "Si_O_Si_bridges": 45, "oxygens_on_one_Si": 6, "O_O_bonds": 0}, "structure_from_the_learned_potentials": {"cell_angstrom": [10.5, 10.5, 32.0], "elements": "O O Si O Si Si Si O O O O Si O O O O O O O Si O Si O Si O Si Si O O Si O Si O O O O O Si O O Si O Si Si O O Si O O O O Si Si O O O Si O Si O O O O O O O O Si O Si Si O Hf O O Hf O Hf O O Hf O Hf O O O O O Hf Hf O O Hf O O O O Hf O O Hf O O O O O O O Hf Hf O O O O Hf O Hf O Hf Hf O O Hf Hf Hf O O Hf O O Hf O Hf O O O O Hf O Hf O O O O Tc O O O O O O O O O O O O O O O O Ba Tc O Tc O Tc Ba O O Tc Tc O O O", "tags": "0111000110110110100101010110110110111100010001011111101100011000100111012211111112222121122112112121121111221221212222211222112122222111221121211111111111111111111111111111111", "positions_angstrom": [[1.367, 3.552, 9.038], [2.237, 4.902, 11.132], [6.696, 5.225, 9.598], [7.174, 2.043, 13.708], [2.68, 0.043, 7.243], [1.785, 3.06, 7.542], [7.221, 2.867, 5.927], [6.441, 8.732, 11.189], [9.182, 7.402, 10.525], [1.906, 1.447, 7.475], [5.706, 0.249, 14.813], [5.345, 7.539, 11.24], [5.672, 4.278, 8.63], [4.785, 3.308, 19.548], [8.826, 3.203, 12.204], [3.459, 10.0, 8.589], [0.468, 3.383, 13.92], [0.466, 3.497, 6.617], [2.461, 7.602, 8.569], [10.325, 2.69, 12.669], [6.526, 1.433, 5.526], [6.687, 6.136, 13.437], [8.234, 2.994, 7.279], [6.79, 10.157, 10.493], [9.153, 5.465, 6.549], [7.26, 3.23, 12.607], [7.221, 0.69, 14.553], [6.089, 9.77, 6.76], [8.058, 0.329, 11.246], [4.275, 0.306, 13.932], [8.081, 5.749, 8.868], [10.493, 8.384, 10.697], [0.904, 2.632, 11.408], [5.876, 3.805, 6.14], [4.081, 9.414, 13.198], [1.218, 7.451, 11.21], [5.678, 6.304, 10.213], [2.029, 3.401, 10.548], [10.291, 7.312, 7.862], [7.688, 7.738, 7.338], [4.943, 3.433, 7.451], [6.749, 4.096, 21.355], [8.811, 6.591, 7.67], [9.366, 3.856, 6.397], [3.839, 0.305, 6.096], [3.932, 8.159, 10.701], [5.399, 0.698, 6.492], [3.52, 2.625, 10.573], [10.246, 5.425, 11.795], [7.654, 5.004, 10.97], [5.422, 6.822, 12.696], [1.306, 5.96, 11.981], [8.816, 6.088, 11.476], [5.242, 8.067, 8.55], [6.126, 2.97, 11.433], [1.847, 6.183, 13.439], [3.756, 8.474, 9.121], [8.5, 3.417, 5.008], [6.584, 8.789, 7.927], [5.488, 0.645, 10.528], [8.094, 6.674, 12.831], [1.533, 9.385, 6.947], [3.312, 3.668, 7.24], [7.314, 9.8, 8.976], [3.03, 0.734, 14.834], [0.505, 9.265, 9.34], [5.182, 1.82, 7.682], [9.056, 10.458, 12.474], [10.053, 1.099, 12.964], [4.846, 1.945, 11.313], [1.046, 8.33, 8.126], [10.109, 9.312, 11.979], [8.384, 9.679, 25.458], [4.886, 0.615, 26.985], [1.209, 3.543, 19.626], [1.378, 0.256, 21.608], [1.368, 9.418, 23.315], [5.086, 5.28, 21.484], [8.386, 9.395, 23.273], [4.885, 9.414, 23.326], [10.105, 2.726, 22.874], [10.132, 5.547, 25.177], [1.38, 4.428, 25.462], [3.134, 0.291, 25.174], [3.133, 5.539, 25.167], [8.384, 6.909, 23.205], [10.134, 0.296, 25.166], [3.131, 1.463, 21.355], [3.122, 2.874, 22.824], [6.634, 7.015, 26.559], [1.382, 0.613, 26.986], [9.593, 2.079, 18.317], [8.379, 0.178, 21.631], [1.38, 3.055, 26.936], [1.794, 6.358, 19.65], [3.119, 9.415, 21.343], [4.879, 3.057, 26.94], [1.152, 5.254, 21.422], [3.132, 3.013, 24.98], [8.371, 1.607, 23.133], [6.64, 2.725, 22.869], [8.381, 5.867, 26.992], [4.862, 1.662, 23.131], [4.69, 6.907, 22.654], [1.57, 6.892, 22.627], [0.978, 7.836, 16.637], [10.133, 8.27, 24.979], [6.633, 8.268, 24.976], [6.62, 8.026, 22.793], [10.134, 7.017, 26.564], [4.884, 5.866, 26.981], [1.526, 2.374, 17.188], [10.134, 3.02, 24.978], [5.693, 4.288, 16.628], [3.134, 7.012, 26.555], [3.134, 8.264, 24.971], [10.135, 1.763, 26.56], [6.635, 0.296, 25.168], [6.634, 1.761, 26.564], [4.875, 0.233, 21.662], [10.007, 6.568, 21.309], [8.385, 0.614, 26.986], [1.383, 9.678, 25.458], [3.134, 1.762, 26.564], [8.369, 5.445, 21.811], [10.115, 1.38, 21.32], [8.383, 8.309, 26.932], [3.112, 8.167, 22.886], [4.883, 8.307, 26.929], [8.386, 3.055, 26.934], [4.883, 4.424, 25.461], [6.634, 5.543, 25.17], [8.384, 4.43, 25.464], [3.387, 7.926, 17.892], [6.841, 9.656, 17.531], [9.952, 4.1, 21.386], [1.386, 8.307, 26.93], [4.885, 9.678, 25.458], [1.3, 4.178, 23.245], [10.153, 8.024, 22.781], [1.386, 5.866, 26.988], [1.386, 1.656, 23.106], [6.628, 3.017, 24.983], [8.359, 4.151, 23.384], [9.874, 8.087, 17.154], [9.606, 9.864, 17.375], [4.543, 6.063, 19.582], [6.842, 1.886, 18.144], [4.949, 4.176, 23.271], [9.567, 7.232, 18.568], [6.753, 6.468, 17.87], [4.761, 0.477, 19.446], [4.42, 1.576, 12.826], [6.708, 4.521, 13.46], [8.005, 0.969, 15.982], [6.744, 6.584, 21.308], [3.128, 4.49, 21.458], [10.16, 9.4, 21.357], [8.115, 10.062, 13.752], [8.296, 0.172, 19.484], [8.836, 7.555, 15.936], [1.922, 8.689, 13.974], [7.982, 0.337, 17.764], [6.5, 6.528, 15.023], [3.167, 6.411, 18.567], [6.593, 9.399, 21.376], [5.122, 1.945, 18.603], [2.672, 3.324, 14.823], [3.009, 5.258, 17.336], [6.615, 1.367, 21.324], [6.872, 5.497, 16.504], [0.769, 2.172, 18.679], [4.173, 1.987, 17.224], [1.353, 0.688, 19.394], [8.377, 4.756, 16.487]]}, "structure_after_r2SCAN": {"cell_angstrom": [10.5, 10.5, 32.0], "elements": "O O Si O Si Si Si O O O O Si O O O O O O O Si O Si O Si O Si Si O O Si O Si O O O O O Si O O Si O Si Si O O Si O O O O Si Si O O O Si O Si O O O O O O O O Si O Si Si O Hf O O Hf O Hf O O Hf O Hf O O O O O Hf Hf O O Hf O O O O Hf O O Hf O O O O O O O Hf Hf O O O O Hf O Hf O Hf Hf O O Hf Hf Hf O O Hf O O Hf O Hf O O O O Hf O Hf O O O O Tc O O O O O O O O O O O O O O O O Ba Tc O Tc O Tc Ba O O Tc Tc O O O", "tags": "0111000110110110100101010110110110111100010001011111101100011000100111012211111112222121122112112121121111221221212222211222112122222111221121211111111111111111111111111111111", "positions_angstrom": [[1.367, 3.552, 9.038], [2.195, 4.903, 11.156], [6.695, 5.229, 9.582], [7.107, 2.034, 13.752], [2.68, 0.043, 7.243], [1.785, 3.06, 7.542], [7.221, 2.867, 5.927], [6.409, 8.748, 11.192], [9.153, 7.408, 10.519], [1.906, 1.447, 7.475], [5.598, 0.17, 14.715], [5.33, 7.535, 11.209], [5.672, 4.278, 8.63], [4.324, 3.29, 19.459], [8.757, 3.154, 12.18], [3.459, 10.0, 8.589], [0.346, 3.418, 13.91], [0.466, 3.497, 6.617], [2.461, 7.602, 8.569], [10.268, 2.687, 12.654], [6.526, 1.433, 5.526], [6.646, 6.126, 13.406], [8.234, 2.994, 7.279], [6.762, 10.166, 10.478], [9.153, 5.465, 6.549], [7.207, 3.201, 12.623], [7.115, 0.642, 14.532], [6.089, 9.77, 6.76], [8.01, 0.346, 11.256], [4.155, 0.311, 13.89], [8.081, 5.749, 8.868], [10.468, 8.384, 10.687], [0.862, 2.639, 11.411], [5.876, 3.805, 6.14], [3.867, 9.412, 13.196], [1.181, 7.452, 11.228], [5.675, 6.314, 10.182], [1.997, 3.405, 10.555], [10.291, 7.312, 7.862], [7.688, 7.738, 7.338], [4.943, 3.433, 7.451], [6.093, 4.297, 21.437], [8.811, 6.591, 7.67], [9.366, 3.856, 6.397], [3.839, 0.305, 6.096], [3.915, 8.158, 10.698], [5.399, 0.698, 6.492], [3.482, 2.629, 10.559], [10.203, 5.424, 11.804], [7.623, 5.014, 10.971], [5.387, 6.809, 12.659], [1.26, 5.958, 11.998], [8.781, 6.098, 11.473], [5.242, 8.067, 8.55], [6.073, 2.956, 11.456], [1.775, 6.199, 13.467], [3.756, 8.474, 9.121], [8.5, 3.417, 5.008], [6.584, 8.789, 7.927], [5.458, 0.647, 10.498], [8.061, 6.677, 12.837], [1.533, 9.385, 6.947], [3.312, 3.668, 7.24], [7.314, 9.8, 8.976], [2.934, 0.772, 14.81], [0.505, 9.265, 9.34], [5.182, 1.82, 7.682], [9.016, 10.464, 12.467], [10.024, 1.091, 12.964], [4.798, 1.934, 11.289], [1.046, 8.33, 8.126], [10.062, 9.313, 11.965], [7.731, 9.882, 25.536], [4.233, 0.818, 27.063], [0.465, 3.591, 19.42], [0.731, 0.458, 21.679], [0.714, 9.632, 23.385], [4.446, 5.486, 21.602], [7.738, 9.594, 23.346], [4.229, 9.622, 23.402], [9.464, 2.936, 22.937], [9.478, 5.75, 25.254], [0.726, 4.631, 25.54], [2.481, 0.494, 25.251], [2.479, 5.742, 25.245], [7.744, 7.105, 23.27], [9.481, 0.499, 25.243], [2.496, 1.67, 21.404], [2.48, 3.063, 22.892], [5.981, 7.218, 26.636], [0.729, 0.816, 27.064], [8.964, 1.935, 18.218], [7.733, 0.377, 21.721], [0.726, 3.258, 27.014], [1.311, 6.508, 19.749], [2.47, 9.622, 21.426], [4.226, 3.26, 27.018], [0.539, 5.5, 21.546], [2.478, 3.216, 25.058], [7.728, 1.81, 23.205], [6.001, 2.923, 22.942], [7.728, 6.07, 27.07], [4.221, 1.862, 23.197], [4.02, 7.123, 22.718], [0.924, 7.105, 22.735], [0.735, 8.019, 16.612], [9.479, 8.473, 25.057], [5.98, 8.471, 25.053], [5.97, 8.225, 22.878], [9.48, 7.22, 26.642], [4.23, 6.068, 27.059], [0.927, 2.253, 17.08], [9.481, 3.223, 25.056], [5.164, 4.315, 16.431], [2.481, 7.215, 26.633], [2.48, 8.467, 25.049], [9.482, 1.966, 26.638], [5.982, 0.499, 25.246], [5.981, 1.964, 26.641], [4.227, 0.428, 21.743], [9.378, 6.794, 21.374], [7.731, 0.816, 27.064], [0.73, 9.881, 25.535], [2.48, 1.965, 26.642], [7.74, 5.654, 21.873], [9.462, 1.582, 21.383], [7.73, 8.512, 27.009], [2.464, 8.396, 22.981], [4.229, 8.51, 27.007], [7.732, 3.258, 27.012], [4.23, 4.627, 25.539], [5.981, 5.746, 25.248], [7.73, 4.633, 25.541], [2.982, 8.083, 18.101], [6.445, 9.541, 17.455], [9.373, 4.316, 21.445], [0.732, 8.51, 27.008], [4.231, 9.881, 25.535], [0.673, 4.391, 23.326], [9.501, 8.234, 22.862], [0.732, 6.069, 27.065], [0.744, 1.866, 23.163], [5.975, 3.22, 25.06], [7.728, 4.353, 23.44], [9.608, 7.999, 17.118], [9.144, 9.66, 17.65], [4.04, 6.021, 19.577], [6.248, 1.74, 17.984], [4.293, 4.378, 23.35], [9.385, 6.869, 18.34], [6.409, 6.335, 17.821], [4.161, 0.493, 19.502], [4.352, 1.539, 12.783], [6.681, 4.512, 13.463], [7.773, 0.829, 16.036], [6.093, 6.785, 21.403], [2.489, 4.654, 21.495], [9.509, 9.603, 21.434], [8.08, 10.064, 13.752], [7.646, 0.18, 19.54], [8.658, 7.564, 15.803], [1.694, 8.708, 13.987], [7.521, 0.25, 17.807], [6.378, 6.509, 14.996], [2.666, 6.532, 18.641], [5.946, 9.594, 21.47], [4.562, 1.886, 18.571], [2.465, 3.417, 14.966], [2.428, 5.489, 17.326], [5.977, 1.564, 21.381], [6.487, 5.386, 16.437], [0.144, 2.152, 18.574], [3.554, 1.934, 17.232], [0.755, 0.773, 19.451], [7.915, 4.514, 16.462]]}, "run_times": ["melt and quench of 2 cells with the learned potential PET-MAD, 64 runs (175 atoms): 2,248 to 10,662 s each on 4 vCPUs (AMD EPYC, Intel Xeon).", "r²SCAN relaxation, 127 runs (175 atoms): 218 to 2,602 s each on 16 vCPUs (AMD EPYC, Intel Xeon).", "HSE06 single point, 2 runs (175 atoms): 895 to 1,028 s each on 16 vCPUs (AMD EPYC)."]}